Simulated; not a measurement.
{"formula": "Sn2AsTe", "space_group": "R-3m", "property": "Mössbauer parameters", "of": {"nucleus": "119Sn"}, "method": {"name": "r²SCAN+rVV10", "program": "dft", "known_error": "In our tests its isomer shifts missed 27 measured ones by 0.12 mm/s on average, and its splittings were typically a quarter off, and too large for tin(II)."}, "notes": ["The parameters are for atoms at rest. Velocities are for the γ ray of 23.87 keV. The splitting has the sign of eQVzz, for the excited level's tabulated quadrupole moment Q of −132 mb (Stone, IAEA, INDC(NDS)-0833, 2021).", "The isomer shift is against CaSnO₃ or SnO₂, from the density at the nucleus by a straight line that is fitted to the measured shifts of 27 sites. How well it ranks similar crystals hasn't been tested.", "Spin–orbit coupling is left out, which can move the gradients at and beside Sn and Te. In our tests it moved some heavy elements' by next to nothing, and Bi's in Bi₂Se₃ by over half."], "values": {"sites": {"Sn": {"isomer_shift_mm_per_s": 2.94, "quadrupole_splitting_mm_per_s": -0.11, "Vzz_1e21_V_per_m2": 1.35, "asymmetry": 0, "Vzz_axis": "along c"}}}, "structure": {"cell": {"a": 4.208, "c": 21.203}, "sites": [["Sn", "6c", 0, 0, 0.2596], ["As", "3a", 0, 0, 0], ["Te", "3b", 0, 0, 0.5]], "relaxed_in": "r²SCAN+rVV10", "starting_structure": "a calculated one from the Alexandria database"}, "ground_state": {"method": "r²SCAN+rVV10", "program": "dft", "energy_above_hull_meV_per_atom": 36, "magnetic_order": "none"}, "notes_on_the_results": {"notes": ["At Sn, a coarser mesh of k-points changes the quadrupole splitting by 0.01 mm/s.", "By Löwdin's projections, Sn's valence shell holds 1.71 s and 2.07 p electrons, of which the p orbital along the axis of Vzz holds 0.69 electrons, and the two across it 0.69 each on average. These counts move charge from anions to cations, so they compare only between sites with like neighbours, and to about 0.03 electron. In our tests an imbalance of under 0.2 electron followed the gradient poorly. In a few test crystals an s electron was worth about +3.6 mm/s of shift, and a p electron −0.4."]}, "run_times": {"this_property": ["r²SCAN+rVV10 single point with electric field gradients, 2 runs (4 atoms): 12 s (4,000 k-points) and 20 s (10,584 k-points) on 16 vCPUs (AMD EPYC).", "r²SCAN+rVV10 single point (4 atoms, 2,048 k-points): 23 s on 4 vCPUs (AMD EPYC).", "Together these used 10 vCPU-minutes."]}}